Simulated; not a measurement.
{"formula": "Zr6Bi2Te", "space_group": "Amm2", "property": "Bader charges", "method": {"name": "r²SCAN, with Bader's analysis of the density", "program": "our DFT code", "known_error": "In our tests on over 100 crystals, our DFT code's and VASP's mean charges of an element differed by 0.01 e in the median, and by about 0.3 e at most, in perchlorates, where our DFT code's match a calculation with all the electrons."}, "notes": ["Sites are numbered by element in the order of the structure's list, and are given only where an element's atoms differ by 0.05 e or more.", "A Bader charge is not an oxidation state: in a salt it's usually smaller, and in an alloy it also counts how the atoms share the space.", "Our own script averages the atoms' charges, and gives any maximum of the density on a bond between two like atoms of a non-metal or metalloid to those atoms.", "Electrons between the atoms, as in an electride, count as an atom's unless the density has a maximum there.", "The values leave out spin–orbit coupling."], "structure": {"cell": {"a": 3.939, "b": 13.403, "c": 8.018}, "sites": [["Zr", "2a", 0, 0, 0], ["Zr", "2b", 0.5, 0, 0.3133], ["Zr", "4d", 0, 0.1164, 0.5858], ["Zr", "4e", 0.5, 0.1984, 0.9282], ["Bi", "4d", 0, 0.1759, 0.2238], ["Te", "2b", 0.5, 0, 0.7524]], "relaxed_in": "r²SCAN", "starting_structure": "a calculated one from the Alexandria database"}, "values": {"mean_charges_e": {"Zr": 0.84, "Bi": -1.64, "Te": -1.79}, "charges_of_unlike_sites_e": {"Zr1": 0.82, "Zr2": 0.75, "Zr3": 0.77, "Zr4": 0.98}, "mean_basin_volumes_Å3": {"Zr": 19.5, "Bi": 32.6, "Te": 29.3}}, "ground_state": {"method": "r²SCAN", "program": "our DFT code", "energy_above_hull_meV_per_atom": 53, "magnetic_order": "none"}, "run_times": {"this_property": ["Our DFT code, r²SCAN single point with Bader charges (9 atoms, 420 k-points): 56 s on 4 vCPUs (AMD EPYC)."]}}